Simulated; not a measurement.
{"step": "cyclo[C(CH3)CH2CH2CH2CH2CH]* → cyclo[C(CH3)CH2CH2CH2CHCH]* + H*", "face": "Mo(110)", "about": "Part of a network of reactions for the thermal atomic layer deposition of Mo on itself. The slab was cut from the crystal at rev-vdW-DF2's lattice (a = 3.149 Å), and is 6.7 Å thick, with its lowest 50% of atoms held. In rev-vdW-DF2's tests of this slab with Cl, CO and an adatom, a finer k-mesh than the energies' moved an energy of adsorption by up to 0.03 eV (1.5%), a wider cell (where the site was the same) by 0.02 eV (0.8%), and more held layers by 0.02 eV (0.9%), where the percentages are of those energies' mean size. ", "method": "Plane-wave PAW DFT in our DFT code. rev-vdW-DF2 made the structures and vibrations, from starts that learned potentials proposed, and r²SCAN+rVV10, optB88-vdW and RPBE are single points on those structures. optB88-vdW is close kin to rev-vdW-DF2, so their agreement shows little, and RPBE has no dispersion, so it binds large fragments too weakly. A star marks what is adsorbed. Each fragment is alone in its cell on a clean face, where a film that grows is crowded and rough. Energies are electronic, with no zero-point energy unless they say so. The slab is Mo64, with its lowest 32 atoms held, in a cell of 1.12 nm² by 25 Å, with a dipole correction. Its k-mesh is 2×2 shifted for structures and 3×3 for energies, which are extrapolated from a Gaussian smearing of 0.2 eV. Each energy had a search for lower electronic states. rev-vdW-DF2's also tested for a magnet, and the other methods have spin only where it found one. Wavenumbers are with the slab held still, so by the reduced mass the stretch of a bond to one of its atoms is too low, by up to about half where that atom is much the lighter. Reactants and products are each at their lowest found, and apart, from runs that aren't among those timed here. Free molecules and solids were relaxed in rev-vdW-DF2 too, in cells and meshes of their own, and each method has one cutoff for them and the slab. Atoms count as bonded within 1.22 times the sum of their covalent radii plus 0.1 Å, and hollows of different stacking aren't told apart.", "search": "The learned potential PET-MAD began 18 scans and 40 guesses with the bonds half made, and refined the lowest, which it also tried at 24 other places. Another learned potential climbed from 32 copies of the lowest tops. DFT tried 3 of the lowest paths, and a lower one may exist. Moves between sites and conformers are taken to be faster than the step. One calculator jumped between all these structures, which is the likely cause of any warning on its trajectory's energy.", "known_errors": ["Against 15 barriers of small molecules on Ru, Rh, Ir and NiAl, derived from measurements (three are those of functionals that match molecular beams, one of them RPBE), the mean absolute error was 0.41 eV (46% of the mean size) in rev-vdW-DF2, 0.50 (55%) in r²SCAN+rVV10, 0.35 (39%) in optB88-vdW and 0.16 (18%) in RPBE. On average rev-vdW-DF2 put the 7 from the gas 0.56 eV (77%) too low, the 5 splittings on the surface 0.29 eV (31%) too low and the 3 recombinations 0.28 eV (22%) too high. In rev-vdW-DF2, 29 differences between them of over 0.2 eV (0.87 on average) were 58% off, and 86% had the right sign. So rev-vdW-DF2 missed our pass mark (0.2 eV and 25%, with differences under 50% off and 85% right in sign). RPBE met it. Trends between faces are barely tested. No measured case had a halogen, a precursor or a large ligand, or was on Mo or a silicide.", "A random 162 steps were searched again on PET-MAD alone, about three times as hard and from another seed. In rev-vdW-DF2 its top was over 0.1 eV lower (about 14% of a typical barrier) in 24, and that much higher in 11. Only 10 of the lower ones were converged saddles that lead to the products, and those were at most 0.5 eV lower.", "As a test of the program alone, VASP made r²SCAN+rVV10 single points on the same structures for 1099 steps of smaller fragments without spin. Its barriers differed from our DFT code's by a mean 0.004 eV (0.6% of their mean size), and by at most 0.03."], "outcome": "The top is a saddle that was converged on DFT's forces, with a negative curvature along its mode. DFT relaxations from its two sides gave the structures before and after it. Those could stop at 0.05 eV/Å, so either may be a shelf and no true minimum.", "top_above_the_reactants_eV": {"rev-vdW-DF2": 0.15, "r²SCAN+rVV10": 0.17, "optB88-vdW": 0.18, "RPBE": 0.21, "range": "0.06 eV, 34% of their mean size (0.03 eV without RPBE)"}, "top_above_the_free_molecule_eV": {"rev-vdW-DF2": -1.37, "r²SCAN+rVV10": -1.61, "optB88-vdW": -1.25, "RPBE": 0.4, "range": "2.01 eV, 174% of their mean size (0.36 eV without RPBE)", "signs": "differ, but only by RPBE's"}, "reaction_energy_eV": {"rev-vdW-DF2": -0.56, "r²SCAN+rVV10": -0.63, "optB88-vdW": -0.52, "RPBE": -0.39, "range": "0.24 eV, 46% of their mean size (0.11 eV without RPBE)", "signs": "agree"}, "rates": {"about": "By transition-state theory, at kT/h over the highest in free energy of the top and the two sides, with no tunnelling, diffusion or count of equivalent paths. Where two fragments meet, a constant is per site, and is to be multiplied by both coverages. The adsorbate's atoms vibrate harmonically on a rigid slab, with imaginary modes and those under 50 cm⁻¹ raised to that, which understates the entropy of what is loosely bound.", "°C": [200, 300, 400], "forward": {"rev-vdW-DF2_zero_point_change_to_the_top_eV": -0.13, "rev-vdW-DF2_prefactor_over_the_top_at_300_°C_per_s": "8.7e+12", "log10_rate_constant_per_s": {"rev-vdW-DF2": [12.6, 12.7, 12.8], "r²SCAN+rVV10": [12.4, 12.6, 12.7], "optB88-vdW": [12.3, 12.5, 12.6], "RPBE": [12.0, 12.2, 12.4], "range": [0.6, 0.5, 0.4], "range_without_RPBE": [0.3, 0.2, 0.2]}}, "backward": {"rev-vdW-DF2_zero_point_change_to_the_top_eV": 0.01, "rev-vdW-DF2_prefactor_over_the_top_at_300_°C_per_s": "1.2e+13", "log10_rate_constant_per_s": {"rev-vdW-DF2": [5.3, 6.7, 7.7], "r²SCAN+rVV10": [4.4, 6.0, 7.1], "optB88-vdW": [5.5, 6.9, 7.8], "RPBE": [6.6, 7.7, 8.6], "range": [2.2, 1.7, 1.5], "range_without_RPBE": [1.1, 0.9, 0.7]}}, "from_the_gas": {"about": "Of an ideal gas that is trapped at every collision, and then either leaves or takes this step, on 15 sites a nm².", "collisions_per_site_and_s_at_10_Pa": [8200.0, 7500.0, 6900.0], "log10_chance_per_collision": {"rev-vdW-DF2": [0.0, 0.0, 0.0], "r²SCAN+rVV10": [0.0, 0.0, 0.0], "optB88-vdW": [0.0, 0.0, 0.0], "RPBE": [-7.9, -7.4, -7.1], "range": [7.9, 7.4, 7.1], "range_without_RPBE": [0.0, 0.0, 0.0]}}}, "in_rev-vdW-DF2": {"apart": {"cyclo[C(CH3)CH2CH2CH2CH2CH]*": "H to 1 Mo (×3); C to 1 Mo (×2); C to 3 Mo", "cyclo[C(CH3)CH2CH2CH2CHCH]*": "H to 1 Mo (×2); C to 1 Mo; C to 2 Mo (×2)", "H*": "H to 3 Mo"}, "along_the_path": {"before": {"eV_against_the_top_on_the_structures_mesh": -0.15, "parting_C8–H10_Å": 1.18, "bonded": "H to 1 Mo (×3); C to 1 Mo (×2); C to 3 Mo"}, "top": {"eV_against_the_top_on_the_structures_mesh": 0.0, "parting_C8–H10_Å": 1.52, "bonded": "H to 1 Mo (×3); C to 1 Mo (×2); C to 3 Mo"}, "after": {"eV_against_the_top_on_the_structures_mesh": -0.46, "parting_C8–H10_Å": 2.41, "bonded": "H to 1 Mo (×2); C to 1 Mo (×2); C to 3 Mo; H to 3 Mo"}}, "at_the_top": {"bonds_to_the_slab_Å": {"H4–Mo(s)": [2.13], "C5–Mo(s)": [2.22], "C6–Mo(s)": [2.36, 2.53, 2.58], "H7–Mo(s)": [2.13], "C8–Mo(s)": [2.36], "H10–Mo(s)": [1.8]}, "own_bonds_Å": {"C1–C5": 1.52, "C5–C6": 1.5, "C6–H7": 1.14, "C6–C8": 1.48, "C8–C11": 1.53, "C11–C14": 1.52, "C5–C17": 1.53, "C14–C17": 1.52}, "bader_charge_e": -0.83, "bader_charges_e": {"C1": -0.01, "C5": -0.2, "C6": -0.32, "C8": -0.12, "C11": 0.06, "C14": 0.05, "C17": 0.04}, "work_function_eV": {"clean": 4.84, "with_it": 3.92}, "d_band_centre_of_the_bonded_atoms_when_clean_eV": -0.21, "largest_move_of_a_slab_atom_Å": 0.13, "wavenumbers_cm-1": "869i 74 81 121 169 194 219 272 310 324 354 402 442 460 499 572 648 702 815 840 848 903 943 978 1001 1033 1040 1058 1073 1097 1120 1142 1168 1226 1238 1266 1303 1311 1320 1332 1372 1376 1412 1425 1479 1750 2491 2619 2701 2842 2853 2904 2944 2945 2972 2991 3005", "structure_Å": "C1 0.00 0.00 2.74; H2 -0.35 -0.35 3.73; H3 1.08 0.20 2.81; H4 -0.16 -0.93 2.12; C5 -0.78 1.22 2.27; C6 -2.21 0.90 1.95; H7 -2.44 -0.21 2.06; C8 -3.33 1.72 2.44; H9 -4.20 1.12 2.74; H10 -4.07 2.66 1.50; C11 -3.02 2.83 3.44; H12 -3.80 3.61 3.41; H13 -3.05 2.39 4.45; C14 -1.64 3.44 3.23; H15 -1.61 4.00 2.26; H16 -1.44 4.22 3.99; C17 -0.56 2.37 3.26; H18 -0.56 1.94 4.29; H19 0.44 2.81 3.11; Mo(s) 0.29 -0.83 0.03; Mo(s) -0.68 1.75 0.12; Mo(s) -3.37 1.78 0.09; Mo(s) -2.50 -0.80 0.02"}}, "notes": ["In RPBE the reactant lies above the free molecule at this structure, so that method's rates here mean little.", "No barrier was sought between the gas and its adsorbed state."], "run_times": ["a search for a fragment's poses with the learned potential PET-MAD (83 atoms): 626 s on 16 vCPUs (AMD EPYC).", "a search for a step's saddles with the learned potential PET-MAD (83 atoms): 436 s on 16 vCPUs (AMD EPYC).", "rev-vdW-DF2 search for a saddle and its ends in our DFT code, with the learned potential PET-MAD choosing the steps (83 atoms): 918 s on 16 vCPUs (AMD EPYC).", "rev-vdW-DF2 relaxation of a slab in our DFT code (64 atoms): 29 s on 16 vCPUs (AMD EPYC).", "rev-vdW-DF2 single point on a slab in our DFT code, with a search for lower electronic states, 3 runs (64 to 83 atoms): 20 to 461 s each on 16 vCPUs (AMD EPYC).", "r²SCAN+rVV10 single point on a slab in our DFT code, with a search for lower electronic states, 2 runs (64 to 83 atoms): 166 to 211 s each on 16 vCPUs (AMD EPYC).", "optB88-vdW single point on a slab in our DFT code, with a search for lower electronic states, 2 runs (64 to 83 atoms): 41 to 52 s each on 16 vCPUs (AMD EPYC).", "RPBE single point on a slab in our DFT code, with a search for lower electronic states, 2 runs (64 to 83 atoms): 45 to 76 s each on 16 vCPUs (AMD EPYC).", "searches for saddles and their ends with a learned potential, and not DFT (83 atoms): 19 s on one shared H100.", "rev-vdW-DF2 force constants of an adsorbate by finite differences in our DFT code, 4 runs (83 atoms): 479 to 743 s each on 16 vCPUs (AMD EPYC)."]}